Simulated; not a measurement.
{"formula": "CrAsSe3", "space_group": "Pnma", "property": "electric field gradients and quadrupole couplings", "method": {"name": "r²SCAN+rVV10", "program": "dft", "known_error": "In our tests on 74 crystals, none a known magnet or with a U, 83 quadrupole couplings lay typically 10% from the measured ones, but small ones can be far off, and in four salts with nearly degenerate d orbitals Fe's Mössbauer splittings were mostly 1.6 to 3 times too large."}, "notes": ["The gradients are for atoms at rest. Vzz is the tensor's principal value of largest size. A coupling is the size of eQVzz/h, for the isotope's tabulated quadrupole moment Q (Stone, IAEA, INDC(NDS)-0833, 2021). A site's number counts its element's sites in the structure's order.", "The gradients are those of the magnetic state, whose order, uneven filling of the orbitals or slight distortion can give a site a gradient or an asymmetry that the structure's symmetry forbids. Where it makes a site's atoms differ, the largest is given. An NQR line leaves out the hyperfine field of that order, which would split it.", "The remaining notes are on the crystal's structure and ground state.", "Without a U, the gap in r²SCAN+rVV10 of a compound with moments on an open d shell can be several times too narrow.", "r²SCAN+rVV10 can choose the wrong magnetic order, or give one to a crystal that really has none."], "caution": "Some of these results are doubtful; see the notes after them.", "structure": {"cell": {"a": 9.336, "b": 3.676, "c": 13.117}, "sites": [["Cr", "4c", 0.1547, 0.25, 0.0419], ["As", "4c", 0.0491, 0.25, 0.6464], ["Se", "4c", -0.0019, 0.25, 0.8883], ["Se", "4c", 0.1705, 0.25, 0.4797], ["Se", "4c", 0.293, 0.25, 0.2089]], "relaxed_in": "r²SCAN+rVV10", "starting_structure": "a calculated one from the Alexandria database"}, "values": {"sites": {"Cr": {"Vzz_1e21_V_per_m2": -1.02, "asymmetry": 0.98, "isotope": "53Cr", "quadrupole_coupling_size_MHz": 3.7, "highest_NQR_line_MHz": 2.12}, "As": {"Vzz_1e21_V_per_m2": -13.6, "asymmetry": 0.03, "Vzz_axis": "at 40° to its shortest bond (to Se)", "isotope": "75As", "quadrupole_coupling_size_MHz": 102, "highest_NQR_line_MHz": 51.0}, "Se1": {"Vzz_1e21_V_per_m2": 1.51, "asymmetry": 0.93}, "Se2": {"Vzz_1e21_V_per_m2": 28.2, "asymmetry": 0.26}, "Se3": {"Vzz_1e21_V_per_m2": -32.7, "asymmetry": 0.38}}}, "ground_state": {"method": "r²SCAN+rVV10", "program": "dft", "energy_above_hull_meV_per_atom": 0, "magnetic_order": "ferromagnetic"}, "notes_on_the_results": {"notes": ["Among the atoms of As, Vzz lies along 2 different directions.", "By Löwdin's projections, As's p orbital along the axis of Vzz holds 1.06 electrons, and the two across it 0.86 each on average. These counts move charge from anions to cations, so they compare only between sites with like neighbours, and to about 0.03 electron. In our tests an imbalance of under 0.2 electron followed the gradient poorly.", "Where the asymmetry is near 1, Vzz's sign and axis say little."]}, "run_times": {"this_property": ["r²SCAN+rVV10 single point with electric field gradients (20 atoms, 80 k-points, spin-polarised): 90 s on 16 vCPUs (Intel Xeon).", "r²SCAN+rVV10 single point (20 atoms, 80 k-points, spin-polarised): 83 s on 16 vCPUs (Intel Xeon).", "Together these used 46 vCPU-minutes."]}}